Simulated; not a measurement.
{"formula": "Y2GaSi", "space_group": "Amm2", "property": "magnetic moments under pressure", "method": {"name": "r²SCAN, from cells of slightly less and more volume with the shape and atoms relaxed, at 0 K", "program": "dft", "known_error": "In our tests of r²SCAN on three strongly magnetic metals, the net moment's fall with pressure was within 12% of the measured one in two of them, but three times too small in YFe₂, and in 29 crystals whose d ln m/d ln V was 1 or more, another meta-GGA found no magnetic order in half, and typically differed by a factor of two in the rest."}, "caution": "The crystal's structure or ground state is in some doubt; see the notes after the results.", "structure": {"cell": {"a": 3.945, "b": 4.298, "c": 10.751}, "sites": [["Y", "2a", 0, 0, 0], ["Y", "2b", 0.5, 0, 0.2826], ["Ga", "2a", 0, 0, 0.7148], ["Si", "2b", 0.5, 0, 0.5674]], "relaxed_in": "r²SCAN", "starting_structure": "a calculated one from the Open Quantum Materials Database"}, "values": {"log_moment_slope_with_log_volume": -0.31, "hydrostatic_bulk_modulus_GPa": 82.2}, "ground_state": {"method": "r²SCAN", "program": "dft", "energy_above_hull_meV_per_atom": 0, "magnetic_order": "antiferromagnetic"}, "notes_on_the_results": {"notes": ["With 2% less and more volume (steps of 0.02 in ln V), and the shape and atoms relaxed, in the same magnetic order, the pressure changes by +1.71 and −1.58 GPa, which is a bulk modulus of 82.2 GPa. Each 1% of volume changes a by 0.32%, b by 0.35% and c by 0.33%.", "The integral of the spin density's size, which is 0.17 μB per atom, changes by +0.64% when squeezed and by −0.59% when stretched, so d ln m/d ln V is −0.31.", "The remaining notes are on the crystal's structure and ground state.", "Only some starts reach its moments, and DFT often gives such a metal moments that the real one lacks, so this one's may not be real."]}, "run_times": {"this_property": ["r²SCAN relaxation in a fixed cell, 6 runs (8 atoms, 528 k-points, spin-polarised): from 21 s (2 steps) to 29 s (3 steps) on 16 vCPUs (AMD EPYC), summing to 2.6 min."]}}